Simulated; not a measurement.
{"formula": "CeH2CP2O6", "space_group": "C2/m", "property": "electric field gradients and quadrupole couplings", "method": {"name": "r²SCAN+U (U = 1 eV on Ce)", "program": "dft", "known_error": "In our tests on 74 crystals, none a known magnet or with a U, 83 quadrupole couplings lay typically 10% from the measured ones, but small ones can be far off, and in four salts with nearly degenerate d orbitals Fe's Mössbauer splittings were mostly 1.6 to 3 times too large."}, "notes": ["The gradients are for atoms at rest. Vzz is the tensor's principal value of largest size. A coupling is the size of eQVzz/h, for the isotope's tabulated quadrupole moment Q (Stone, IAEA, INDC(NDS)-0833, 2021). A site's number counts its element's sites in the structure's order.", "Spin–orbit coupling is left out, which can move the gradients at and beside Ce. In our tests it moved some heavy elements' by next to nothing, and Bi's in Bi₂Se₃ by over half.", "Our tests had no ²H. Where water or a CH₃, NH₃ or NH₄ group turns, a measured coupling is an average, and can be far smaller.", "The remaining notes are on the crystal's structure and ground state.", "In our tests on UO₂, CeO₂ and CeF₃, the gap in r²SCAN+U was about 1 to 3 eV too narrow (against the measured gaps in Chen and Kaltsoyannis, J. Phys. Chem. C 126, 11426, 2022; Lukens et al., Chemical Science, 2023; and Itoh et al., Journal of Luminescence, 2009)."], "values": {"sites": {"Ce": {"Vzz_1e21_V_per_m2": 8.06, "asymmetry": 0.06}, "H1": {"Vzz_1e21_V_per_m2": 2.64, "asymmetry": 0.02, "isotope": "2H", "quadrupole_coupling_size_MHz": 0.182, "highest_NQR_line_MHz": 0.137}, "H2": {"Vzz_1e21_V_per_m2": 2.66, "asymmetry": 0.03, "isotope": "2H", "quadrupole_coupling_size_MHz": 0.184, "highest_NQR_line_MHz": 0.139}, "C": {"Vzz_1e21_V_per_m2": 0.47, "asymmetry": 0.63}, "P": {"Vzz_1e21_V_per_m2": 2.34, "asymmetry": 0.49}, "O1": {"Vzz_1e21_V_per_m2": 6.76, "asymmetry": 0.37, "Vzz_axis": "at 14° to its shortest bond (to P)", "isotope": "17O", "quadrupole_coupling_size_MHz": 4.19, "highest_NQR_line_MHz": 1.22}, "O2": {"Vzz_1e21_V_per_m2": 7.97, "asymmetry": 0.17, "Vzz_axis": "towards a neighbouring P", "isotope": "17O", "quadrupole_coupling_size_MHz": 4.93, "highest_NQR_line_MHz": 1.47}, "O3": {"Vzz_1e21_V_per_m2": 7.32, "asymmetry": 0.3, "Vzz_axis": "towards a neighbouring P", "isotope": "17O", "quadrupole_coupling_size_MHz": 4.53, "highest_NQR_line_MHz": 1.34}}}, "structure": {"cell": {"a": 8.391, "b": 13.757, "c": 5.347, "beta": 113.01}, "sites": [["Ce", "4g", 0, 0.233, 0], ["H", "4i", 0.0916, 0, 0.7566], ["H", "4i", 0.3102, 0, 0.982], ["C", "4i", 0.2244, 0, 0.7662], ["P", "8j", 0.2471, 0.3849, 0.369], ["O", "8j", 0.055, 0.362, 0.2903], ["O", "8j", 0.1449, 0.1192, 0.3266], ["O", "8j", 0.1966, 0.1925, 0.7909]], "relaxed_in": "r²SCAN+U (U = 1 eV on Ce)", "starting_structure": "a calculated one from the Materials Project"}, "ground_state": {"method": "r²SCAN+U", "program": "dft", "energy_above_hull_meV_per_atom": 124, "magnetic_order": "none"}, "notes_on_the_results": {"notes": ["By Löwdin's projections, O1's p orbital along the axis of Vzz holds 1.54 electrons, and the two across it 1.71 each on average; O2's p orbital along the axis of Vzz holds 1.53 electrons, and the two across it 1.75 each on average; O3's p orbital along the axis of Vzz holds 1.54 electrons, and the two across it 1.74 each on average. These counts move charge from anions to cations, so they compare only between sites with like neighbours, and to about 0.03 electron. In our tests such counts followed large changes of a gradient, but not always those of about 10%."]}, "run_times": {"this_property": ["r²SCAN+U single point with electric field gradients (24 atoms, 175 k-points): 14 s on 16 vCPUs (AMD EPYC).", "r²SCAN+U single point (24 atoms, 175 k-points): 21 s on 16 vCPUs (AMD EPYC).", "Together these used 9.3 vCPU-minutes."]}}